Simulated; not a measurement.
{"formula": "LaMgB3O7", "space_group": "Cmme", "property": "surface energy and band edges", "of": {"face": "(0 1 0)", "termination": "half a plane of LaO, with BO at 1.34 Å beneath it as cut"}, "method": {"name": "r²SCAN on a slab, with HSE06 for the band edges that are marked so", "program": "dft", "known_error": "In our tests on ten faces, ionisation energies were on average 0.4 eV off in HSE06 and 0.8 in r²SCAN, and up to 1.1 and 1.7 too low (MgO), and seven faces' affinities 0.3 and 0.4 eV off on average, and up to 0.9 and 1.2; the surface energy is untested."}, "notes": ["The band edges are the crystal's own, and leave out the face's states in the gap.", "The cut leaves half of one plane on each side, and a face that ends in a whole plane can have very different values.", "The cut breaks 27.0 La–O (2.50 to 2.66 Å) and 5.4 B–O (1.50 Å) bonds per nm², for the two new faces together.", "The slab is bare and stoichiometric. A learned potential (PET-OMat) chose its cut and starting positions, from which r²SCAN relaxed it, with its middle held. A reconstruction may have been missed.", "The remaining notes are on the crystal's structure and ground state.", "The gap in r²SCAN is typically 20 to 30% too narrow, by our tests."], "caution": "Some of these results are doubtful; see the notes after them.", "structure": {"cell": {"a": 8.055, "b": 11.858, "c": 4.594}, "sites": [["La", "4e", 0.25, 0.25, 0], ["Mg", "4c", 0, 0, 0], ["B", "4b", 0.25, 0, 0.5], ["B", "8m", 0, 0.135, 0.4589], ["O", "4g", 0, 0.25, 0.3239], ["O", "8m", 0, 0.1385, 0.7629], ["O", "16o", 0.1476, 0.0755, 0.3158]], "relaxed_in": "r²SCAN", "starting_structure": "a guess, made by putting other elements into another crystal's structure, and relaxing or resizing it with learned potentials", "slab": {"atoms": 72, "thickness_A": 17.8, "surface_cell": {"a": 4.59, "b": 8.05, "gamma": 90.0}}}, "values": {"surface_energy_J_per_m2": 1.57, "ionisation_energy_eV": 5.18, "electron_affinity_eV": 0.25, "ionisation_energy_hse06_eV": 5.88, "electron_affinity_hse06_eV": -0.22, "gap_at_face_eV": 4.34, "empty_surface_states_below_conduction_bottom_eV": 0.59, "tensile_surface_stress_averaged_over_directions_N_per_m": -1.5, "outer_atoms_move_out_from_slab_middle_A": {"La": -0.33, "O": 0.09}}, "ground_state": {"method": "r²SCAN", "program": "dft", "energy_above_hull_meV_per_atom": 1, "magnetic_order": "none"}, "notes_on_the_results": {"notes": ["The lowest of the face's empty states lies only 0.84 eV under the vacuum level, and so may reach well outside the face."]}, "run_times": {"this_property": ["The learned potential PET-OMat, first guess at the structure, which DFT may not use (24 atoms): 8 s on 4 vCPUs (AMD EPYC).", "The learned potential PET-OMat, screening and relaxations of candidate slabs, 3 runs (at most 128 atoms): from 94 s (1 face) to 6.0 min (13 faces) on 16 vCPUs, summing to 10 min.", "r²SCAN relaxation in a fixed cell, 6 runs (cell with vacuum): from 36 s (48 atoms, 8 k-points, 8 steps) to 2.8 min (144 atoms, 6 k-points, 8 steps) on 16 vCPUs (Intel Xeon), summing to 8.8 min.", "r²SCAN single point, 8 runs (cell with vacuum): from 22 s (96 atoms, 4 k-points) to 99 s (144 atoms, 9 k-points) on 16 vCPUs (Intel Xeon), summing to 5.7 min.", "r²SCAN single point, 4 runs: from 9 s (24 atoms, 75 k-points) to 42 s (48 atoms, 6 k-points, cell with vacuum) on 4 vCPUs (Intel Xeon), summing to 83 s.", "r²SCAN single point with band energies, 3 runs (cell with vacuum): from 88 s (72 atoms, 15 k-points, bands at 22 k-points) to 3.1 min (144 atoms, 9 k-points, bands at 14 k-points) on 16 vCPUs (Intel Xeon), summing to 7.2 min.", "r²SCAN single point with band energies, 2 runs (24 atoms, bands at 1 k-point): 8 s (36 k-points) and 8 s (45 k-points) on 4 vCPUs (Intel Xeon).", "HSE06 single point with band energies (24 atoms, 36 k-points, bands at 3 k-points): 26 s on 16 vCPUs (Intel Xeon).", "HSE06 single point, 3 runs (cell with vacuum): from 80 s (48 atoms, 6 k-points) to 3.0 min (96 atoms, 4 k-points) on 16 vCPUs (Intel Xeon), summing to 7.0 min.", "Together these used 11 vCPU-hours.", "These runs were for 3 cuts of its faces together."]}}